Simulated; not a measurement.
{"material": "amorphous Al₅₉Si₄₁ oxide", "family": "silicate glasses and oxynitrides", "design": {"base": "Al", "second": "Si", "second_percent": 41, "third": null, "third_percent": 0, "fourth": null, "fourth_percent": 0, "nitrogen": 0}, "nominal_atomic_percent": {"Al": 21.81, "O": 63.03, "Si": 15.16}, "method": "One cell of this glass, which learned potentials quenched from the melt and DFT then relaxed. One cell's values scatter about the glass's. Springs kept the hot anions from pairing. So fast a quench leaves more disorder than a real glass has, and the composition may really crystallise or unmix. VASP then calculated the cells in r²SCAN+rVV10 at one k-point, without spin. A cell counts as relaxed if no force is over 0.15 eV/Å. A learned potential proposes how the ions follow a strain or a field, and directions in which it slides are pinned. That can leave one cell's modulus a fifth too high. The moduli are Voigt's averages, an upper bound. Neighbours are counted within 1.32 times the cation's usual distance to its three nearest anions, and their means are over the cations. The mean bond length averages each kind of bond's median. The formation energy is from the elements' crystals and molecules, whose runs had their own cutoff and k-meshes, with no correction. The electrons' responses are plain r²SCAN's. The spectrum is of independent electrons on a finer mesh, with the empty bands raised by HSE06's shift. Tauc's line is fitted where α is 30,000 to 200,000 per cm, and no gap is given where it ends well below the cells' lowest transitions. The index is at 633 nm, from ε∞ in a finite field, with that spectrum's dispersion.", "check_against_measurements": {"summary": "Against measurements on dense films and bulk glasses of oxides and oxynitrides, this method's mean error, and its root-mean-square error in a change, were: density 1% low and 5% (45 cases); Young's modulus 18% low and 21% (29 cases); index 1% high and 3% (34 cases); dielectric constant κ 3% low and 37% (76 cases); Tauc gap 13% low and 23% (31 cases, and 1 with no value). Over amorphous materials of all sorts, they were 1% high and 2% for 50 bond lengths, and 1% high and 13% for 53 coordination numbers. No formation energy or thermal conductivity was compared.", "properties": {"density": {"bar": "met", "least_change_taken_as_resolved": "12%"}, "Young's modulus": {"bar": "missed, with an error in a change of 21% (23% among films), against a bar of 11% and 64% for predicting no change", "least_change_taken_as_resolved": "26%"}, "refractive index": {"bar": "missed, with an error in a change of 4.1% among films, against a bar of 3.5% and 19% for predicting no change", "least_change_taken_as_resolved": "7%"}, "dielectric constant κ": {"bar": "missed, with an error in a change of 37% (45% among films), against a bar of 15% and 90% for predicting no change", "least_change_taken_as_resolved": "57%"}, "Tauc gap": {"bar": "missed, with an error in a change of 23%, against a bar of 9% and 39% for predicting no change", "least_change_taken_as_resolved": "26%"}, "mean bond length": {"bar": "missed, with an error in a change of 2.7% among films, against a bar of 2% and 22% for predicting no change", "least_change_taken_as_resolved": "4%"}, "mean coordination number": {"bar": "missed, with an error in a change of 13% (15% among films), against a bar of 10% and 69% for predicting no change", "least_change_taken_as_resolved": "17%"}}}, "atoms_in_the_cell": {"Al": 22, "O": 63, "Si": 15}, "density_g_per_cm3": 2.634, "youngs_modulus_gpa": 91.891, "mean_coordination": 4.27, "mean_bond_length_angstrom": 1.73, "formation_energy_ev_per_atom": -3.066, "static_dielectric_constant": 6.146, "refractive_index": 1.563, "tauc_gap_ev": 6.045, "bulk_modulus_gpa": 58.175, "shear_modulus_gpa": 37.151, "electronic_dielectric_constant": 2.411, "hse06_gap_between_levels_at_gamma_ev": 4.965, "failures": [], "structure_from_the_learned_potential": {"cubic_cell_side_angstrom": 10.881, "positions_angstrom": {"Al": [[6.912, 2.563, 3.135], [1.234, 3.869, 9.52], [4.163, 5.536, 0.75], [5.883, 2.586, 5.638], [3.668, 9.1, 8.017], [0.953, 5.184, 1.344], [5.482, 10.819, 9.645], [8.843, 10.058, 6.981], [0.654, 0.319, 3.012], [10.728, 0.702, 9.448], [0.69, 1.951, 5.686], [0.759, 10.077, 7.456], [2.453, 7.087, 10.358], [9.907, 7.409, 0.056], [10.493, 3.319, 3.279], [4.713, 0.935, 1.27], [1.477, 9.528, 10.477], [5.485, 8.481, 0.311], [9.248, 4.279, 10.59], [3.103, 9.576, 2.575], [10.012, 3.471, 7.856], [2.523, 10.374, 5.482]], "O": [[4.323, 7.14, 0.024], [8.492, 0.467, 1.074], [4.179, 10.838, 5.387], [10.619, 7.371, 4.721], [8.723, 6.213, 3.294], [10.647, 10.506, 10.854], [1.962, 10.267, 3.794], [8.924, 4.607, 8.735], [2.904, 3.128, 8.618], [2.429, 5.801, 0.775], [3.597, 2.193, 1.939], [10.783, 2.486, 9.17], [2.99, 5.05, 6.807], [9.982, 2.574, 6.32], [6.951, 0.863, 9.847], [6.12, 1.284, 4.33], [7.485, 9.09, 7.341], [1.093, 1.258, 1.611], [0.111, 4.639, 10.709], [9.55, 7.112, 9.267], [1.056, 6.904, 6.928], [7.115, 6.64, 8.27], [5.949, 6.555, 4.012], [9.333, 6.377, 6.793], [4.45, 1.563, 10.387], [10.644, 4.717, 4.337], [4.466, 10.814, 2.787], [1.333, 10.694, 9.034], [6.191, 7.974, 1.826], [10.226, 10.197, 2.618], [4.946, 7.981, 7.554], [0.255, 1.814, 4.0], [9.892, 0.064, 8.075], [0.15, 6.396, 2.264], [8.288, 2.879, 10.803], [1.249, 3.702, 2.294], [9.028, 8.659, 0.834], [10.332, 8.927, 6.786], [6.295, 8.84, 9.648], [6.407, 1.813, 1.559], [4.504, 5.1, 2.373], [2.122, 2.761, 6.056], [1.063, 0.343, 6.132], [0.618, 4.428, 7.818], [9.508, 3.983, 1.964], [8.539, 2.486, 3.967], [0.766, 7.82, 10.777], [8.725, 0.301, 5.636], [6.089, 9.329, 4.176], [5.888, 3.74, 4.243], [2.318, 9.277, 6.835], [4.68, 2.952, 6.74], [7.019, 4.523, 2.338], [5.095, 10.244, 0.427], [2.109, 5.728, 9.176], [4.47, 10.592, 8.315], [2.376, 9.745, 1.063], [4.555, 4.258, 10.487], [3.93, 8.19, 3.208], [7.434, 2.55, 6.38], [2.223, 3.011, 10.836], [2.691, 8.56, 9.413], [8.692, 5.834, 0.542]], "Si": [[2.088, 2.479, 1.563], [5.749, 5.115, 3.324], [7.546, 1.51, 0.285], [10.52, 7.38, 6.319], [9.556, 10.127, 1.17], [8.613, 1.88, 5.528], [1.729, 5.651, 7.609], [3.21, 3.441, 6.98], [5.544, 8.018, 3.299], [10.32, 6.174, 3.701], [8.665, 6.246, 8.285], [3.76, 2.958, 10.07], [6.425, 8.157, 8.146], [5.26, 10.732, 4.22], [8.464, 5.235, 2.054]]}}, "structure_relaxed_by_dft": {"cubic_cell_side_angstrom": 10.844, "positions_angstrom": {"Al": [[6.895, 2.572, 3.114], [1.233, 3.865, 9.488], [4.165, 5.515, 0.742], [5.88, 2.581, 5.634], [3.65, 9.067, 7.983], [0.951, 5.17, 1.341], [5.453, 10.768, 9.613], [8.813, 10.027, 6.953], [0.645, 0.311, 3.003], [10.684, 0.701, 9.435], [0.711, 1.955, 5.653], [0.75, 10.049, 7.435], [2.448, 7.06, 10.324], [9.87, 7.375, 0.046], [10.414, 3.304, 3.273], [4.694, 0.931, 1.274], [1.469, 9.491, 10.443], [5.474, 8.447, 0.315], [9.222, 4.255, 10.561], [3.099, 9.545, 2.573], [9.978, 3.448, 7.832], [2.516, 10.34, 5.47]], "O": [[4.319, 7.113, 0.017], [8.44, 0.45, 1.088], [4.175, 10.794, 5.375], [10.585, 7.376, 4.689], [8.672, 6.22, 3.268], [10.599, 10.455, 10.827], [1.96, 10.238, 3.784], [8.894, 4.586, 8.701], [2.888, 3.119, 8.59], [2.431, 5.774, 0.772], [3.581, 2.184, 1.953], [10.749, 2.48, 9.156], [2.998, 5.04, 6.779], [9.972, 2.563, 6.295], [6.918, 0.852, 9.801], [6.122, 1.287, 4.317], [7.46, 9.05, 7.302], [1.08, 1.246, 1.593], [0.112, 4.64, 10.672], [9.53, 7.092, 9.215], [1.045, 6.881, 6.898], [7.077, 6.605, 8.259], [5.935, 6.534, 4.034], [9.283, 6.359, 6.748], [4.417, 1.535, 10.358], [10.579, 4.713, 4.318], [4.463, 10.777, 2.785], [1.325, 10.661, 9.013], [6.182, 7.924, 1.825], [10.178, 10.147, 2.629], [4.918, 7.946, 7.503], [0.25, 1.807, 3.979], [9.847, 0.075, 8.056], [0.129, 6.385, 2.234], [8.271, 2.852, 10.754], [1.225, 3.691, 2.294], [8.975, 8.609, 0.831], [10.291, 8.906, 6.768], [6.258, 8.815, 9.604], [6.377, 1.815, 1.547], [4.485, 5.093, 2.374], [2.15, 2.754, 6.007], [1.063, 0.35, 6.116], [0.618, 4.405, 7.778], [9.462, 3.975, 1.934], [8.537, 2.499, 3.94], [0.762, 7.789, 10.737], [8.702, 0.297, 5.602], [6.109, 9.302, 4.164], [5.867, 3.728, 4.247], [2.3, 9.239, 6.813], [4.694, 2.931, 6.755], [6.986, 4.501, 2.338], [5.087, 10.201, 0.438], [2.102, 5.704, 9.144], [4.447, 10.559, 8.277], [2.369, 9.712, 1.064], [4.563, 4.231, 10.456], [3.93, 8.171, 3.224], [7.439, 2.562, 6.364], [2.22, 3.012, 10.808], [2.688, 8.53, 9.382], [8.646, 5.819, 0.516]], "Si": [[2.073, 2.474, 1.567], [5.722, 5.1, 3.336], [7.512, 1.496, 0.281], [10.477, 7.364, 6.288], [9.506, 10.073, 1.18], [8.607, 1.878, 5.503], [1.728, 5.632, 7.573], [3.221, 3.43, 6.956], [5.546, 7.988, 3.305], [10.27, 6.173, 3.679], [8.633, 6.218, 8.249], [3.75, 2.941, 10.034], [6.395, 8.122, 8.105], [5.266, 10.698, 4.214], [8.42, 5.233, 2.033]]}}, "run_times": ["melt and quench on the learned potential PET-MAD-S 1.6 (with VASP's single points, to correct its pressure), 4 runs (100 atoms): 6,080 to 8,054 s each on 4 vCPUs (AMD EPYC).", "r²SCAN+rVV10 relaxation in VASP, 6 runs (100 to 103 atoms): 155 to 364 s each on 16 vCPUs (AMD EPYC).", "r²SCAN response to a field in VASP, 4 runs (100 to 103 atoms): 439 to 1,642 s each on 16 vCPUs (AMD EPYC, Intel Xeon).", "r²SCAN+rVV10 force constants in VASP, 4 runs (100 to 103 atoms): 349 to 525 s each on 16 vCPUs (AMD EPYC, Intel Xeon).", "r²SCAN+rVV10 elastic constants in VASP, 6 runs (100 to 103 atoms): 542 to 925 s each on 16 vCPUs (AMD EPYC).", "HSE06 levels in VASP, 4 runs (100 to 103 atoms): 79 to 111 s each on 16 vCPUs (AMD EPYC, Intel Xeon).", "r²SCAN optical spectrum in VASP, 4 runs (100 to 103 atoms): 299 to 485 s each on 16 vCPUs (AMD EPYC).", "melt and quench on the learned potential PET-MAD-S 1.6, 2 runs (100 to 103 atoms): 3,908 to 9,399 s each on 4 vCPUs (AMD EPYC, Intel Xeon)."]}